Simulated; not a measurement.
{"formula": "BaZn2Hf2O7", "space_group": "I4/mmm", "property": "elastic stiffness", "method": {"name": "r²SCAN, from the stresses under strains of about 1% with the atoms relaxed, at 0 K", "program": "dft", "known_error": "In our tests of r²SCAN on semiconductors and insulators without moments, the bulk modulus was typically 6% from the measured one (167 crystals), and the shear modulus 4%, mostly too high (57)."}, "notes": ["The constants are the independent ones, in Voigt's notation, with x along a and y in the plane of a and b.", "The first three moduli are a polycrystal's, as Hill's means of Reuss's and Voigt's bounds, and they give the sound speeds and the Debye temperature. The hydrostatic bulk modulus is a single crystal's, in the limit of zero pressure. The minimum conductivity is Cahill's estimate of what vibrations alone would carry in the same solid fully disordered, at high temperature, and isn't the crystal's.", "An elastically stable crystal can still have unstable vibrations.", "The values leave out spin–orbit coupling.", "The remaining notes are on the crystal's structure and ground state.", "The gap in r²SCAN is typically 20 to 30% too narrow, by our tests."], "values": {"bulk_modulus_GPa": 167, "shear_modulus_GPa": 71.5, "young_modulus_GPa": 188, "poisson_ratio": 0.31, "elastically_stable": true, "elastic_constants_GPa": {"C11": 276, "C12": 193, "C13": 101, "C33": 213, "C44": 79.4, "C66": 91.6}, "density_g_per_cm3": 8.01, "hydrostatic_bulk_modulus_GPa": 162, "bulk_modulus_bounds_GPa": [162, 173], "shear_modulus_bounds_GPa": [68.3, 74.7], "universal_anisotropy_index": 0.54, "bulk_over_shear_modulus": 2.34, "young_moduli_along_x_y_z_GPa": [136, 136, 169], "linear_compressibilities_along_x_y_z_per_TPa": [1.4, 1.4, 3.37], "longitudinal_sound_speed_km_per_s": 5.73, "transverse_sound_speed_km_per_s": 2.99, "mean_sound_speed_km_per_s": 3.34, "debye_temperature_K": 426, "minimum_lattice_thermal_conductivity_W_per_m_K": 1.2}, "structure": {"cell": {"a": 4.169, "c": 17.58}, "sites": [["Ba", "2a", 0, 0, 0], ["Zn", "4d", 0, 0.5, 0.25], ["Hf", "4e", 0, 0, 0.3831], ["O", "2b", 0, 0, 0.5], ["O", "4e", 0, 0, 0.2627], ["O", "8g", 0, 0.5, 0.1194]], "relaxed_in": "r²SCAN", "starting_structure": "a calculated one from the Alexandria database"}, "ground_state": {"method": "r²SCAN", "program": "dft", "energy_above_hull_meV_per_atom": 95, "magnetic_order": "none"}, "notes_on_the_results": {"notes": ["The remaining notes are on the crystal's structure and ground state.", "The crystal's relaxation began in space group Immm with 12 atoms in the primitive cell, and ended within 0.03 Å of the higher symmetry of space group I4/mmm."]}, "run_times": {"this_property": ["r²SCAN relaxation in a fixed cell for the elastic constants, 7 runs (12 atoms, 147 k-points): from 5 s (1 step) to 25 s (6 steps) on 16 vCPUs (Intel Xeon), summing to 2.2 min."]}}